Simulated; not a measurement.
{"formula": "Sn3(P2O7)2", "space_group": "P2_1/c", "property": "surface energy and band edges", "of": {"face": "(1 1 -1)", "termination": "O, with SnO at 0.76 Å, P at 1.09 Å and SnO at 1.51 Å beneath it as cut"}, "method": {"name": "r²SCAN on a slab, with HSE06 for the band edges that are marked so", "program": "dft", "known_error": "In our tests on ten faces, ionisation energies were on average 0.4 eV off in HSE06 and 0.8 in r²SCAN, and up to 1.1 and 1.7 too low (MgO), and seven faces' affinities 0.3 and 0.4 eV off on average, and up to 0.9 and 1.2; the surface energy is untested."}, "notes": ["The band edges are the crystal's own, and leave out the face's states in the gap.", "The cut isn't flat, but goes round some atoms.", "The cut breaks 1.8 Sn–O (2.10 Å) bonds per nm², for the two new faces together.", "The slab is bare and stoichiometric. A learned potential (PET-OMat) chose its cut and starting positions, from which r²SCAN relaxed it, with its middle held. A reconstruction may have been missed.", "The values leave out spin–orbit coupling.", "The remaining notes are on the crystal's structure and ground state.", "The gap in r²SCAN is typically 20 to 30% too narrow, by our tests."], "caution": "Some of these results are doubtful; see the notes after them.", "values": {"surface_energy_J_per_m2": 0.22, "ionisation_energy_eV": 7.19, "electron_affinity_eV": 3.13, "ionisation_energy_hse06_eV": 7.62, "electron_affinity_hse06_eV": 2.81, "gap_at_face_eV": 3.09, "filled_surface_states_above_valence_top_eV": 0.22, "empty_surface_states_below_conduction_bottom_eV": 0.74, "tensile_surface_stress_averaged_over_directions_N_per_m": 0.6, "outer_atoms_move_out_from_slab_middle_A": {"O": -0.62}}, "structure": {"cell": {"a": 9.184, "b": 8.866, "c": 7.805, "beta": 106.97}, "sites": [["Sn", "2a", 0, 0, 0], ["Sn", "4e", 0.3034, 0.0704, 0.7062], ["P", "4e", 0.1385, 0.6836, 0.8716], ["P", "4e", 0.3341, 0.4701, 0.7855], ["O", "4e", -0.0038, 0.1385, 0.7895], ["O", "4e", 0.1369, 0.6469, 0.4034], ["O", "4e", 0.1489, 0.5944, 1.039], ["O", "4e", 0.1939, 0.0989, 0.1462], ["O", "4e", 0.289, 0.6445, 0.8127], ["O", "4e", 0.3619, 0.1116, 0.4621], ["O", "4e", 0.5318, -0.0291, 0.7878]], "relaxed_in": "r²SCAN", "starting_structure": "a calculated one from the Materials Project", "slab": {"atoms": 126, "thickness_A": 16.1, "surface_cell": {"a": 10.17, "b": 11.81, "gamma": 109.4}}}, "ground_state": {"method": "r²SCAN", "program": "dft", "energy_above_hull_meV_per_atom": 34, "magnetic_order": "none"}, "notes_on_the_results": {"notes": ["Relaxing moves O atoms by up to 1.0 Å, so the values are of a face that has rearranged, and may no longer end as it was cut.", "The gap at the face isn't converged with thickness: a thinner slab's is at most 2.73 eV.", "The surface stress isn't converged with thickness: a thinner slab gives 1.0 N/m.", "The remaining notes are on the crystal's structure and ground state.", "The crystal's relaxation moved far from the starting structure."]}, "run_times": {"this_property": ["The learned potential PET-OMat, first guess at the structure, which DFT may not use (42 atoms): 13 s on 4 vCPUs (AMD EPYC).", "The learned potential PET-OMat, screening and relaxations of candidate slabs, 4 runs: from 2.0 min (at most 128 atoms, 1 face) to 13 min (at most 128 atoms, 12 faces) on 16 vCPUs (AMD EPYC), summing to 26 min.", "r²SCAN relaxation in a fixed cell, 5 runs (cell with vacuum): from 51 s (84 atoms, 4 k-points, 7 steps) to 3.0 min (126 atoms, 4 k-points, 15 steps) on 16 vCPUs (Intel Xeon), summing to 10 min.", "r²SCAN single point, 9 runs: from 7 s (42 atoms, 24 k-points) to 91 s (126 atoms, 6 k-points, cell with vacuum) on 16 vCPUs, summing to 5.4 min.", "r²SCAN single point with band energies, 2 runs (126 atoms, bands at 14 k-points, cell with vacuum): 2.6 min (4 k-points) and 3.7 min (6 k-points) on 16 vCPUs (Intel Xeon).", "r²SCAN single point with band energies, 2 runs (42 atoms, 12 k-points, bands at 1 k-point): 14 s each on 4 vCPUs (AMD EPYC).", "HSE06 single point with band energies (42 atoms, 12 k-points, bands at 4 k-points): 61 s on 16 vCPUs (Intel Xeon).", "HSE06 single point (84 atoms, 4 k-points, cell with vacuum): 3.8 min on 16 vCPUs (Intel Xeon).", "Together these used 14 vCPU-hours.", "These runs were for 3 cuts of its faces together."]}}